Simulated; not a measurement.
{"formula": "Ca2Fe3B5", "space_group": "C2", "property": "relaxed structure and formation energy", "method": {"name": "r²SCAN", "program": "dft", "known_error": "On magnetic metals in our tests, it missed measured formation enthalpies by 0.08 eV per atom and volumes by 2% on average. Its competing phases and elements may have used any of our builds. Put on one zero, their energies agreed within 0.13 meV per atom in nine of ten, but about one magnetic run in fifty ended in another state."}, "notes": ["A learned potential took the relaxation's first steps, and DFT finished it. No distortion of lower symmetry was looked for, except any that an order of spins or orbitals brings, so the crystal may be unstable against one.", "The hull is built from a list of measured and predicted phases of these elements, in the same method. Most of those were relaxed by a learned potential and then loosely by DFT, which in a few left the potential's cell as it was.", "In our tests the cohesive energies of 22 transition metals missed by 0.4 eV per atom on average, and a compound carries its elements' errors in proportion.", "The states at the Fermi level are averaged over about 0.1 eV.", "A label such as Fe1 counts that element's sites, in the structure's order.", "Our list of phases has no other structure of this formula, so none was compared.", "r²SCAN puts the magnetic metals Cr, Fe and Co too low in energy beside many of their compounds, so one that has been made can seem unstable, most of all where that element is among its competing phases. In our tests, the formation energies of CoSb, Co₂P, Zr₂Co, HfCo₂, FeGe, FeSi and Cr₃Si lay about 0.1 to 0.2 eV per atom above measured ones, but those of Pt's alloys with Cr or Fe (CrPt₃, FePt, FePt₃ and Fe₃Pt) lay about as far below.", "r²SCAN can give a metal moments that are too large, or that the real one lacks, and can choose the wrong order."], "structure": {"cell": {"a": 10.017, "b": 3.848, "c": 7.539, "beta": 123.82}, "sites": [["Ca", "4c", 0.1674, 0, 0.7599], ["Fe", "2a", 0, 0.2166, 0], ["Fe", "4c", 0.1351, 0.4874, 0.4065], ["B", "2b", 0, 0.4915, 0.5], ["B", "4c", 0.0282, 0.7186, 0.1241], ["B", "4c", 0.1433, 0.0053, 0.3241]], "relaxed_in": "r²SCAN", "before_relaxation": {"source": "a calculated one from the Alexandria database", "space_group": "C2", "cell": {"a": 9.963, "b": 3.841, "c": 7.574, "beta": 123.68}, "sites": [["Ca", "4c", 0.1672, 0, 0.7646], ["Fe", "2a", 0, 0.2088, 0], ["Fe", "4c", 0.1367, 0.4846, 0.4065], ["B", "2b", 0, 0.494, 0.5], ["B", "4c", 0.0286, 0.7096, 0.1234], ["B", "4c", 0.1455, 0.0007, 0.3175]]}}, "values": {"formation_energy_eV_per_atom": -0.183, "energy_above_hull_meV_per_atom": 130, "cohesive_energy_eV_per_atom": 5.09, "band_gap_eV": 0.0, "states_at_fermi_level_per_eV_per_atom": 0.22, "unenhanced_sommerfeld_coefficient_mJ_per_K2_per_mol_of_atoms": 0.51, "density_g_per_cm3": 4.15, "volume_Å3_per_atom": 12.07, "magnetic_order": "antiferromagnetic", "kind_of_order_is_decided_in_this_method": true, "net_moment_μB_per_formula_unit": 0.0, "dimensions_of_bonding": 3, "is_polar": true, "nearest_neighbours_Å": {"B–B": 1.63, "Fe–B": 1.84, "Ca–B": 2.56}, "neighbours": {"Ca": "9 B at 2.56 to 3.20 Å and 7 Fe at 2.87 to 3.23 Å [2 more B at 3.76 to 3.86 Å]", "Fe1": "6 B (2 at 2.08, 2 at 2.10 and 2 at 2.19 Å), 2 Fe at 2.77 Å and 4 Ca (2 at 2.98 and 2 at 3.19 Å)", "Fe2": "5 B at 1.84 to 2.10 Å, 3 Fe (2 at 2.72 and 1 at 2.77 Å) and 1 Ca at 2.87 Å", "B1": "2 Fe at 1.84 Å (179° apart) and 4 Ca (2 at 2.56 and 2 at 2.61 Å)", "B2": "2 B at 1.63 and 1.70 Å (131° apart), 3 Fe (1 at 1.98, 1 at 2.08 and 1 at 2.10 Å) and 3 Ca (1 at 2.77, 1 at 2.79 and 1 at 3.20 Å)", "B3": "1 B at 1.70 Å, 4 Fe at 1.97 to 2.19 Å and 3 Ca (1 at 2.81, 1 at 2.99 and 1 at 3.02 Å)"}, "shortest_distances_of_other_pairs_Å": {"Ca–Ca": 3.46}, "lowest_mixture_of_other_formulas": [{"formula": "Fe2B", "space_group": "I4/mcm", "share_of_atoms": 0.45, "formation_energy_eV_per_atom": -0.243, "structure_is_from": "the Materials Project"}, {"formula": "CaB4", "space_group": "P4/mbm", "share_of_atoms": 0.438, "formation_energy_eV_per_atom": -0.466, "structure_is_from": "the Materials Project"}, {"formula": "Ca", "share_of_atoms": 0.113}], "energy_above_that_mixture_meV_per_atom": 130}, "notes_on_the_results": {"notes": ["The formation energy is relative to fcc Ca, ferromagnetic bcc Fe and α-rhombohedral B.", "The relaxed crystal is itself among the listed phases, one built by analogy with a form of Ca₂Os₃B₅.", "It has no gap, as the valence and conduction bands overlap, by at least 0.21 eV."]}, "run_times": {"relaxation_and_ground_state": ["The learned potential PET-OMat, first guess at the structure, which DFT may not use (10 atoms): 7 s on 4 vCPUs (AMD EPYC).", "r²SCAN single point, 2 runs (10 atoms): 16 s (72 k-points, spin-polarised) and 22 s (400 k-points, light settings) on 4 vCPUs (AMD EPYC).", "r²SCAN single point, 24 runs (spin-polarised): from 11 s (20 atoms, 200 k-points, light settings) to 75 s (20 atoms, 384 k-points) on 16 vCPUs (AMD EPYC), summing to 9.7 min.", "r²SCAN relaxation, 4 runs (spin-polarised): from 31 s (10 atoms, 375 k-points, 6 steps) to 63 s (20 atoms, 180 k-points, 5 steps) on 16 vCPUs (AMD EPYC), summing to 3.1 min.", "r²SCAN relaxation, with its SCF unconverged (10 atoms, 288 k-points, spin-polarised, 1 step): 2.5 min on 16 vCPUs (AMD EPYC).", "r²SCAN relaxation (10 atoms, 288 k-points, spin-polarised, 12 steps): 11 min on 16 vCPUs (AMD EPYC).", "r²SCAN single point with band energies, 3 runs (20 atoms, 384 k-points, spin-polarised): from 67 s (bands at 15 k-points) to 2.8 min (bands at 474 k-points) on 16 vCPUs (AMD EPYC), summing to 5.1 min.", "Together these used 8.5 vCPU-hours."]}}